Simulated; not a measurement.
{"formula": "Hf2RhAu6", "space_group": "C2/m", "property": "relaxed structure and formation energy", "method": {"name": "r²SCAN", "program": "our DFT code", "known_error": "On alloys and other crystals with few anions or none in our tests, it missed measured formation enthalpies by 0.05 eV per atom and volumes by 1.5% on average. Its competing phases and elements may have used any of our builds. Put on one zero, their energies agreed within 0.13 meV per atom in nine of ten, but about one magnetic run in fifty ended in another state."}, "notes": ["A learned potential took the relaxation's first steps, and DFT finished it. No distortion of lower symmetry was looked for, except any that an order of spins or orbitals brings, so the crystal may be unstable against one.", "The values with spin–orbit coupling rest on a further run, with no atom moved. All the others leave it out. In our tests on six compounds, our DFT code and VASP differed by 0.01 eV per atom on average in the coupling's effect on the formation energy.", "The hull is built from a list of measured and predicted phases of these elements, in the same method. Most of those were relaxed by a learned potential and then loosely by DFT, which in a few left the potential's cell as it was.", "In our tests the cohesive energies of 22 transition metals missed by 0.4 eV per atom on average, and a compound carries its elements' errors in proportion.", "The states at the Fermi level are averaged over about 0.1 eV.", "A label such as Au1 counts that element's sites, in the structure's order.", "The formation energy is relative to hcp Hf, fcc Rh and fcc Au.", "Our list of phases has no other structure of this formula, so none was compared."], "structure": {"cell": {"a": 13.141, "b": 3.815, "c": 6.835, "beta": 112.59}, "sites": [["Hf", "4i", 0.4429, 0, 0.6935], ["Rh", "2a", 0, 0, 0], ["Au", "4i", 0.1033, 0, 0.6637], ["Au", "4i", 0.2241, 0, 0.3343], ["Au", "4i", 0.3382, 0, 0.0003]], "relaxed_in": "r²SCAN", "before_relaxation": {"source": "a calculated one from the Alexandria database", "space_group": "C2/m", "cell": {"a": 13.205, "b": 3.87, "c": 6.834, "beta": 111.99}, "sites": [["Hf", "4i", 0.4432, 0, 0.6944], ["Rh", "2a", 0, 0, 0], ["Au", "4i", 0.1033, 0, 0.6617], ["Au", "4i", 0.2236, 0, 0.3346], ["Au", "4i", 0.338, 0, 0.0012]]}}, "values": {"formation_energy_eV_per_atom": -0.474, "energy_above_hull_meV_per_atom": 48, "cohesive_energy_eV_per_atom": 4.77, "band_gap_eV": 0.0, "states_at_fermi_level_per_eV_per_atom": 0.35, "unenhanced_sommerfeld_coefficient_mJ_per_K2_per_mol_of_atoms": 0.83, "density_g_per_cm3": 17.23, "volume_Å3_per_atom": 17.58, "magnetic_order": "none", "formation_energy_with_spin_orbit_eV_per_atom": -0.497, "band_gap_with_spin_orbit_eV": 0.0, "states_at_fermi_level_with_spin_orbit_per_eV_per_atom": 0.35, "dimensions_of_bonding": 3, "is_polar": false, "nearest_neighbours_Å": {"Hf–Rh": 2.72, "Au–Au": 2.78, "Hf–Au": 2.83}, "neighbours": {"Hf": "2 Rh at 2.72 Å, 9 Au at 2.83 to 2.98 Å and 1 Hf at 3.51 Å", "Rh": "4 Hf at 2.72 Å and 8 Au (4 at 2.86, 2 at 2.95 and 2 at 3.09 Å) [cuboctahedron]", "Au1": "7 Au at 2.78 to 3.21 Å, 4 Hf (2 at 2.91 and 2 at 2.97 Å) and 1 Rh at 3.09 Å [cuboctahedron]", "Au2": "8 Au at 2.84 to 3.21 Å, 3 Hf (2 at 2.86 and 1 at 2.98 Å) and 1 Rh at 2.95 Å [cuboctahedron]", "Au3": "2 Hf at 2.83 and 2.92 Å, 8 Au at 2.85 to 3.18 Å and 2 Rh at 2.86 Å [cuboctahedron]"}, "shortest_distances_of_other_pairs_Å": {"Rh–Rh": 3.82}, "lowest_mixture_of_other_formulas": [{"formula": "HfAu4", "space_group": "Pnma", "share_of_atoms": 0.556, "formation_energy_eV_per_atom": -0.433, "structure_is_by_analogy": true}, {"formula": "HfRhAu2", "space_group": "P4/nmm", "share_of_atoms": 0.444, "formation_energy_eV_per_atom": -0.633, "structure_is_from": "Alexandria"}], "energy_above_that_mixture_meV_per_atom": 48}, "notes_on_the_results": {"notes": ["No lower state came from starting with parallel spins."]}, "run_times": {"relaxation_and_ground_state": ["The learned potential PET-MAD, first guess at the structure, which DFT may not use (9 atoms): 12 s on 4 vCPUs (AMD EPYC).", "Our DFT code, r²SCAN single point, 4 runs (9 atoms): from 10 s (60 k-points, spin-polarised) to 26 s (200 k-points, spin-polarised, light settings) on 4 vCPUs, summing to 69 s.", "Our DFT code, r²SCAN single point (9 atoms, 648 k-points): 27 s on 16 vCPUs (Intel Xeon).", "Our DFT code, r²SCAN relaxation (9 atoms, 270 k-points, 6 steps): 23 s on 16 vCPUs (Intel Xeon).", "Our DFT code, r²SCAN single point with band energies (9 atoms, 300 k-points, bands at 424 k-points): 31 s on 16 vCPUs (Intel Xeon).", "Our DFT code, r²SCAN single point with density of states (9 atoms, 135 k-points, 1,080-point k-mesh for the density of states): 12 s on 16 vCPUs (Intel Xeon).", "Our DFT code, r²SCAN+SOC single point with density of states (9 atoms, 135 k-points, 1,080-point k-mesh for the density of states): 58 s on 16 vCPUs (Intel Xeon).", "Together these used 46 vCPU-minutes."]}}